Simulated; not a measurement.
{"molecule": "MoO", "what": "How molybdenum monoxide ionises, takes up an electron and breaks into ions, in the gas", "formula": "MoO", "about": "Each species is calculated as one molecule in vacuum, in its lowest form found. Molecules are chosen to fill series, and some have never been made.", "series": ["The ions of MO, in the gas", "The ions of MoX (X doubly bound), in the gas", "The ions of MoOₙ, in the gas", "The ions of MoOSₙ, in the gas", "The ions of Mo(O)Hₙ, in the gas", "The ions of Mo(O)Meₙ, in the gas", "The ions of MoOFₙ, in the gas", "The ions of MoOClₙ, in the gas", "The ions of MoOBrₙ, in the gas", "The ions of MoOIₙ, in the gas", "The ions of MoO(NH2)ₙ, in the gas", "The ions of MoO(NMe2)ₙ, in the gas", "The ions of MoO(OH)ₙ, in the gas", "The ions of MoO(OMe)ₙ, in the gas", "The ions of MoO(acac)ₙ, in the gas", "The ions of MoO(Me-amd)ₙ, in the gas", "Ions by the loss of O from MO, in the gas", "Ions by the loss of X from MoX (X doubly bound), in the gas", "Ions by the loss of O from MoOₙ, in the gas", "Ions by the loss of O from MoOSₙ, in the gas", "Ions by the loss of O from Mo(O)Hₙ, in the gas", "Ions by the loss of O from Mo(O)Meₙ, in the gas", "Ions by the loss of O from MoOFₙ, in the gas", "Ions by the loss of O from MoOClₙ, in the gas", "Ions by the loss of O from MoOBrₙ, in the gas", "Ions by the loss of O from MoOIₙ, in the gas", "Ions by the loss of O from MoO(NH2)ₙ, in the gas", "Ions by the loss of O from MoO(NMe2)ₙ, in the gas", "Ions by the loss of O from MoO(OH)ₙ, in the gas", "Ions by the loss of O from MoO(OMe)ₙ, in the gas", "Ions by the loss of O from MoO(acac)ₙ, in the gas", "Ions by the loss of O from MoO(Me-amd)ₙ, in the gas"], "method": {"program": "PySCF 2.15.1, with density fitting. Our own code converges most of its orbitals, by direct minimisation, moves the atoms, and does some of its sums in a faster order.", "structures": "Relaxed in ωB97X-D3(BJ) and def2-TZVP (def2-SVP on C and H past 12 atoms), with core potentials beyond Kr, and with diffuse s and p functions for an anion. Differences of its forces gave the harmonic vibrations. Hirshfeld's charges and spins rest on spherical, spin-restricted Hartree–Fock atoms in their ground configurations, with fractional fillings.", "search": "A neutral's shapes, conformers and spins were searched with the learned potential OrbMol-v2, and then with DFT. Each ion was relaxed in its likely spins, first in def2-SVP, from the neutral's structure, from forms that the potential proposed and, with up to 8 atoms, from stretched and bent ones. It's the lowest form that any start reached, even if its bonds changed. Other isomers weren't searched for, and may lie lower.", "energies": "Differences of single points on those structures, with all electrons and scalar relativity (X2C), in x2c-TZVPPall with diffuse s, p and d functions (on H, x2c-TZVPall with a diffuse s). Each electronic state is the lowest found in ωB97X-D3(BJ), and the other methods start from it. Open shells are unrestricted, and so is a singlet where that was found to lower it. The main method is ωB97M-V, whose VV10 term is added after convergence, and B2GP-PLYP is a double hybrid. Each species has the spin that is lowest in ωB97M-V, unless all three other functionals put another lower. PBE0, and r²SCAN more so, tend to spread a hole or an extra electron too widely, which makes such ions too stable. An anion counts only if it holds its electron, in ωB97M-V and at its own structure, since the energy of one that doesn't depends on the basis.", "CCSD(T)": "On BHandHLYP's determinant of the same state, in x2c-QZVPPall with diffuse s to f functions (on H, x2c-TZVPPall with diffuse s and p). The empty orbitals are cut to the natural ones with fillings over about 10⁻⁴, and MP2 adds the rest. The valence is correlated, with the outer core of groups 1 to 12 and the filled d shell of groups 13 and 14. It isn't extrapolated to a complete basis.", "shared_terms": "Every method's value includes the same spin–orbit shift, from two-component X2C with Boettger's screening, in a split-valence basis, with 30% exact and 70% non-collinear Slater exchange, whose spin part is scaled where a transition metal's spin would otherwise change. In tests that scaling itself lowered a state by up to 0.14 eV (2% of an ionisation energy), and which states had it isn't recorded. The shift can also miss much of a degenerate level's lowering, which matters most in small radicals of heavy metals. Adiabatic values and thresholds are for 0 K, with the same unscaled zero-point energies. Vertical ones have none. An affinity is positive where the anion lies below the neutral.", "neutrals_whose_search_was_refined_in_PBE0-D3(BJ)_in_dft": ["MoO"]}, "checks_against_measurements": ["On 24 measured vertical ionisation energies of transition metals' compounds (d⁰ and d¹⁰ halides and oxides, metallocenes and two carbonyls), ωB97M-V is off by a mean of 0.22 eV (2.3%), which passes the limit of 5% that was set beforehand, as do its trends. It had no case like this one, so this counts as unchecked.", "On 23 measured adiabatic ionisation energies of transition metals' compounds (small oxides, carbonyls, Cp compounds and three monofluorides), ωB97M-V is off by a mean of 0.22 eV (2.9%), which passes the limit of 5% that was set beforehand, as do its trends. Its mean signed error is -1.8%, and its largest is 0.68 eV. Its differences between related molecules are 16% off, and 37 of the 38 that are clearly not zero have the right sign. The other methods' mean errors are PBE0-D3(BJ) 2.4% on 23, r²SCAN-D4 2.7% on 23, B2GP-PLYP-D3(BJ) 7.1% on 23, CCSD(T) 1.7% on 14.", "On 36 measured adiabatic electron affinities of transition metals' compounds (mostly oxides and carbonyls, with only two halides), ωB97M-V is off by a mean of 0.20 eV (9.8%), which passes the limit of 12% that was set beforehand, as do its trends. Its mean signed error is -5.6%, and its largest is 0.82 eV. Its differences between related molecules are 32% off, and 71 of the 72 that are clearly not zero have the right sign. The other methods' mean errors are PBE0-D3(BJ) 9.5% on 36, r²SCAN-D4 10.7% on 36, B2GP-PLYP-D3(BJ) 18.5% on 36, CCSD(T) 4.9% on 30.", "On 14 measured vertical detachment energies (two thirds of them of metal halides' closed-shell anions), ωB97M-V is off by a mean of 0.13 eV (2.7%), but that is too few to judge. It gave no value for 1 more. Its mean signed error is -2.0%, and its largest is 0.22 eV. Its differences between related molecules are 17% off, and 5 of the 5 that are clearly not zero have the right sign. The other methods' mean errors are PBE0-D3(BJ) 11.1% on 14, r²SCAN-D4 15.0% on 14, B2GP-PLYP-D3(BJ) 5.4% on 14, CCSD(T) 1.2% on 14.", "On 16 measured thresholds of dissociative ionisation (of halomethanes, three hydrides and three carbonyls), ωB97M-V is off by a mean of 0.25 eV (2.1%), which passes the limit of 3% that was set beforehand, as do its trends. It had no case like this one, so this counts as unchecked.", "Vertical affinities and the other thresholds have no check of their own."], "check_of_the_search": "120 of these molecules, of up to 25 atoms, were drawn at random and calculated again from other starts, with twice the search. Of 63 main-group ones, 59 kept their ionisation energies and adiabatic affinity within 0.05 eV (about 0.5% of an ionisation energy), and in 1 a value changed by over 0.2 eV or only one search found the ion. Of 57 with a transition metal, 54 kept their ionisation energies and adiabatic affinity within 0.05 eV (about 0.5% of an ionisation energy), and in none a value changed by over 0.2 eV or only one search found the ion.", "check_in_a_second_code": "Psi4 1.11 repeated ωB97M-V's single points for 56 small molecules drawn at random, from its own first guess and with no search for the electronic state. Of 99 adiabatic ionisation energies and affinities, 88 agree within 0.02 eV (about 0.2% of an ionisation energy, or 1% of an affinity), and 9 differ by over 0.1 eV. In 8 of those Psi4's total energies are the higher, as they would be if it stopped in a higher state. The median difference is 0.3 meV. ", "doubts": ["Some of these results are doubtful; see the notes after them."], "ionisation": {"vertical_ionisation_energy": {"eV": {"ωB97M-V": 7.65, "PBE0-D3(BJ)": 7.73, "r²SCAN-D4": 7.72, "B2GP-PLYP-D3(BJ)": 7.6, "CCSD(T)": 7.46}, "agreement": "They agree on its sign, and span 0.27 eV (4% of ωB97M-V's).", "of_which_eV": {"spin–orbit": 0.05}}, "adiabatic_ionisation_energy": {"eV": {"ωB97M-V": 7.53, "PBE0-D3(BJ)": 7.63, "r²SCAN-D4": 7.67, "B2GP-PLYP-D3(BJ)": 7.39, "CCSD(T)": 7.41}, "agreement": "They agree on its sign, and span 0.28 eV (4% of ωB97M-V's).", "of_which_eV": {"zero-point": 0.01, "spin–orbit": 0.05}}, "the_ion's_relaxation_from_the_neutral's_structure_in_ωB97M-V_eV": -0.12, "the_orbital_that_is_emptied_in_ωB97M-V": {"percent_on": {"Mo 4d": 54, "O 2p": 33, "beyond the free atoms' filled and partly filled shells": 13}, "rms_radius_Å": 1.5, "without_that_electron_it_is_a": "quartet"}}, "attachment": {"vertical_electron_affinity": {"eV": {"ωB97M-V": 1.17, "PBE0-D3(BJ)": 0.91, "r²SCAN-D4": 0.86, "B2GP-PLYP-D3(BJ)": 1.03, "CCSD(T)": 1.21}, "agreement": "They agree on its sign, and span 0.35 eV (30% of ωB97M-V's).", "of_which_eV": {"spin–orbit": -0.01}}, "adiabatic_electron_affinity": {"eV": {"ωB97M-V": 1.18, "PBE0-D3(BJ)": 0.92, "r²SCAN-D4": 0.88, "B2GP-PLYP-D3(BJ)": 1.05, "CCSD(T)": 1.24}, "agreement": "They agree on its sign, and span 0.36 eV (31% of ωB97M-V's).", "of_which_eV": {"zero-point": 0.0, "spin–orbit": -0.01}}, "anion's_vertical_detachment_energy": {"eV": {"ωB97M-V": 1.19, "PBE0-D3(BJ)": 0.92, "r²SCAN-D4": 0.87, "B2GP-PLYP-D3(BJ)": 1.06, "CCSD(T)": 1.23}, "agreement": "They agree on its sign, and span 0.36 eV (30% of ωB97M-V's).", "of_which_eV": {"spin–orbit": -0.01}}, "the_ion's_relaxation_from_the_neutral's_structure_in_ωB97M-V_eV": -0.01, "the_extra_electron's_orbital_in_the_relaxed_anion_in_ωB97M-V": {"percent_on": {"Mo 5s": 85, "Mo 4d": 7, "beyond the free atoms' filled and partly filled shells": 7}, "rms_radius_Å": 2.4, "without_that_electron_it_is_a": "quintet"}}, "breaking": {"a_threshold_is": "The least energy that an electron has to bring, for two parts at rest in their lowest forms. An ion can appear later than that, since no barrier or rate of breaking is calculated, and attachment happens only at the molecule's resonances, which aren't calculated either. A negative threshold means that the step gives out energy. To break a bond into neutrals or an ion pair, an electron usually has to excite the molecule first, which can take several eV more than the energy given. Only the breaks that are listed were calculated, and another, such as one within a ligand or the loss of H2 or HX, may need less.", "breaks": [{"parts": [{"species": "Mo", "name": "molybdenum atom", "spins": {"Mo": "septet", "Mo⁺": "sextet", "Mo⁻": "sextet"}, "in_ωB97M-V_eV": {"adiabatic ionisation energy": 6.91, "adiabatic electron affinity": 0.62}}, {"species": "O", "name": "oxygen atom", "spins": {"O": "triplet", "O⁺": "quartet", "O⁻": "doublet"}, "in_ωB97M-V_eV": {"adiabatic ionisation energy": 13.79, "adiabatic electron affinity": 1.47}}], "thresholds": [{"bond dissociation energy at 0 K": "MoO → Mo + O", "eV": {"ωB97M-V": 5.16, "PBE0-D3(BJ)": 5.04, "r²SCAN-D4": 5.34, "B2GP-PLYP-D3(BJ)": 5.45, "CCSD(T)": 5.33}, "agreement": "They agree on its sign, and span 0.41 eV (8% of ωB97M-V's).", "of_which_eV": {"zero-point": -0.06, "spin–orbit": 0.05}}, {"dissociative ionisation": "e⁻ + MoO → Mo⁺ + O + 2 e⁻", "eV": {"ωB97M-V": 12.08, "PBE0-D3(BJ)": 12.24, "r²SCAN-D4": 12.81, "B2GP-PLYP-D3(BJ)": 12.43, "CCSD(T)": 12.42}, "agreement": "They agree on its sign, and span 0.73 eV (6% of ωB97M-V's).", "of_which_eV": {"zero-point": -0.06, "spin–orbit": 0.05}, "dissociation_energy_of_MoO⁺_into_these_in_ωB97M-V_eV": 4.55}, {"dissociative ionisation": "e⁻ + MoO → Mo + O⁺ + 2 e⁻", "eV": {"ωB97M-V": 18.95, "PBE0-D3(BJ)": 18.87, "r²SCAN-D4": 19.03, "B2GP-PLYP-D3(BJ)": 19.1, "CCSD(T)": 18.84}, "agreement": "They agree on its sign, and span 0.26 eV (1% of ωB97M-V's).", "of_which_eV": {"zero-point": -0.06, "spin–orbit": 0.05}, "dissociation_energy_of_MoO⁺_into_these_in_ωB97M-V_eV": 11.42}, {"dissociative attachment": "e⁻ + MoO → Mo⁻ + O", "eV": {"ωB97M-V": 4.55, "PBE0-D3(BJ)": 4.7, "r²SCAN-D4": 5.01, "B2GP-PLYP-D3(BJ)": 4.89, "CCSD(T)": 4.63}, "agreement": "They agree on its sign, and span 0.46 eV (10% of ωB97M-V's).", "of_which_eV": {"zero-point": -0.06, "spin–orbit": 0.05}, "dissociation_energy_of_MoO⁻_into_these_in_ωB97M-V_eV": 5.73}, {"dissociative attachment": "e⁻ + MoO → Mo + O⁻", "eV": {"ωB97M-V": 3.7, "PBE0-D3(BJ)": 3.68, "r²SCAN-D4": 3.85, "B2GP-PLYP-D3(BJ)": 4.08, "CCSD(T)": 3.94}, "agreement": "They agree on its sign, and span 0.40 eV (11% of ωB97M-V's).", "of_which_eV": {"zero-point": -0.06, "spin–orbit": 0.05}, "dissociation_energy_of_MoO⁻_into_these_in_ωB97M-V_eV": 4.88}, {"ion pair": "e⁻ + MoO → Mo⁺ + O⁻ + e⁻", "eV": {"ωB97M-V": 10.61, "PBE0-D3(BJ)": 10.87, "r²SCAN-D4": 11.32, "B2GP-PLYP-D3(BJ)": 11.05, "CCSD(T)": 11.02}, "agreement": "They agree on its sign, and span 0.71 eV (7% of ωB97M-V's).", "of_which_eV": {"zero-point": -0.06, "spin–orbit": 0.05}}]}], "notes": ["In ωB97M-V the lowest dissociative ionisation here is e⁻ + MoO → Mo⁺ + O + 2 e⁻, at 12.08 eV. It's the lowest in the other methods too.", "In ωB97M-V the lowest dissociative attachment here is e⁻ + MoO → Mo + O⁻, at 3.70 eV. It's the lowest in the other methods too."]}, "structures": [{"species": "MoO", "spin": "quintet", "⟨S²⟩_in_ωB97M-V": 6.02, "spins_relaxed": ["singlet", "triplet", "quintet"], "electronic_energies_of_other_low_spins_over_this_one_eV": {"triplet": {"ωB97M-V": 0.26, "PBE0-D3(BJ)": 0.47, "r²SCAN-D4": 0.47, "B2GP-PLYP-D3(BJ)": 0.27, "note": "This is a mixture of spins (⟨S²⟩ is 2.23 in ωB97M-V), so the pure triplet's gap may differ much."}}, "in_ωB97X-D3(BJ)": {"parts": [{"part": "Mo", "count": 1, "Hirshfeld_charge_e": 0.39, "Hirshfeld_spin": 3.92}, {"part": "O", "count": 1, "distances_Å": {"Mo–O": 1.678}, "Hirshfeld_charge_e": -0.39, "Hirshfeld_spin": 0.07}], "zero_point_energy_eV": 0.063, "harmonic_wavenumbers_cm⁻¹": "1014", "atoms_Å": "Mo 0.000 0.000 0.000; O -1.656 0.005 -0.273"}}, {"species": "MoO⁺", "spin": "quartet", "⟨S²⟩_in_ωB97M-V": 3.79, "spins_relaxed": ["doublet", "quartet"], "electronic_energies_of_other_low_spins_over_this_one_eV": {"doublet": {"ωB97M-V": -0.1, "PBE0-D3(BJ)": 0.23, "r²SCAN-D4": 0.31, "B2GP-PLYP-D3(BJ)": 0.15}}, "starts_relaxed": {"by DFT": 8}, "in_ωB97X-D3(BJ)": {"parts": [{"part": "Mo", "count": 1, "Hirshfeld_charge_e": 1.14, "Hirshfeld_spin": 3.07}, {"part": "O", "count": 1, "distances_Å": {"Mo–O": 1.612}, "Hirshfeld_charge_e": -0.14, "Hirshfeld_spin": -0.07}], "zero_point_energy_eV": 0.07, "harmonic_wavenumbers_cm⁻¹": "1121", "atoms_Å": "Mo 0.000 0.000 0.000; O -1.599 0.016 -0.205"}}, {"species": "MoO⁻", "spin": "quartet", "⟨S²⟩_in_ωB97M-V": 3.82, "spins_relaxed": ["doublet", "quartet", "sextet"], "electronic_energies_of_other_low_spins_over_this_one_eV": {"sextet": {"ωB97M-V": 0.18, "PBE0-D3(BJ)": -0.1, "r²SCAN-D4": -0.23, "B2GP-PLYP-D3(BJ)": 0.15}, "doublet": {"ωB97M-V": 0.27, "PBE0-D3(BJ)": 0.23, "r²SCAN-D4": 0.16, "B2GP-PLYP-D3(BJ)": 0.23, "note": "This is a mixture of spins (⟨S²⟩ is 1.25 in ωB97M-V), so the pure doublet's gap may differ much."}}, "starts_relaxed": {"by DFT": 12}, "in_ωB97X-D3(BJ)": {"parts": [{"part": "Mo", "count": 1, "Hirshfeld_charge_e": -0.5, "Hirshfeld_spin": 2.95}, {"part": "O", "count": 1, "distances_Å": {"Mo–O": 1.698}, "Hirshfeld_charge_e": -0.5, "Hirshfeld_spin": 0.05}], "zero_point_energy_eV": 0.059, "harmonic_wavenumbers_cm⁻¹": "958", "atoms_Å": "Mo 0.000 0.000 0.000; O -1.680 -0.040 -0.244"}}], "notes_on_the_results": {"doubts": ["ωB97M-V is 0.41 eV from CCSD(T) for e⁻ + MoO → Mo⁺ + O⁻ + e⁻, so the main value is unsure.", "CCSD(T) is unsure, since its triples move it by 0.78 eV for e⁻ + MoO → Mo⁺ + O + 2 e⁻ (and over 0.6 eV for 3 more thresholds).", "The methods disagree on the spin of MoO⁺: the doublet is lower in ωB97M-V, by up to 0.10 eV. The relaxed MoO⁺ is taken as the quartet in every method.", "The methods disagree on the spin of MoO⁻: the sextet is lower in PBE0-D3(BJ) and r²SCAN-D4, by up to 0.23 eV. The relaxed MoO⁻ is taken as the quartet in every method.", "In the reference determinant of B2GP-PLYP-D3(BJ), MoO⁺ at the neutral's structure is a mixture of spins (⟨S²⟩ is 4.06, against 3.75 for a pure quartet), which makes B2GP-PLYP-D3(BJ) less sure."]}, "run_times": ["ωB97X-D3(BJ) relaxations of a neutral species, with its vibrations, and its single points in four functionals and with spin–orbit coupling, and its ions at that structure, its Hartree–Fock orbitals and its dipole in small fields, in PySCF, 3 runs (1 to 2 atoms): 36 to 713 s each on 4 vCPUs (AMD EPYC).", "CCSD(T) in a quadruple-zeta basis, in PySCF, 9 runs (1 to 2 atoms): 5 to 182 s each on 4 vCPUs (AMD EPYC).", "ωB97X-D3(BJ) relaxations of a cation, with its vibrations, and its single points in four functionals and with spin–orbit coupling, in PySCF, 3 runs (1 to 2 atoms): 7 to 166 s each on 4 vCPUs (AMD EPYC).", "ωB97X-D3(BJ) relaxations of an anion, with its vibrations, and its single points in four functionals and with spin–orbit coupling, in PySCF, 3 runs (1 to 2 atoms): 10 to 370 s each on 4 vCPUs (AMD EPYC)."]}